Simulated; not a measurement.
{"formula": "KMgPuCl6", "space_group": "P-31c", "property": "relaxed structure and formation energy", "method": {"name": "r²SCAN+U (U = 1 eV on Pu)", "program": "dft", "known_error": "On 18 oxides and halides of Np and Pu in our tests, each left out of the fit of its elements' energies, it missed measured formation enthalpies by 0.04 eV per atom on average, but, partly against estimated enthalpies, it put some halides 0.05 to 0.27 too low."}, "notes": ["A learned potential took the relaxation's first steps, and DFT finished it. No distortion of lower symmetry was looked for, except any that an order of spins or orbitals brings, so the crystal may be unstable against one.", "The values with spin–orbit coupling rest on a further run, with no atom moved and the spins started along c. All the others leave it out.", "The hull is built from a list of measured and predicted phases of these elements, in the same method. Most of those were relaxed by a learned potential and then loosely by DFT, which in a few left the potential's cell as it was.", "The energies of the metals with a U, and of O₂, F₂ and Cl₂, each have a shift that is fitted to measured formation enthalpies.", "The density takes Pu's mass number as 244.", "The formation energy is relative to bcc K, hcp Mg, Pu's fitted energy and Cl₂'s fitted energy.", "Our list of phases has no other structure of this formula, so none was compared.", "The moments on plutonium are the spins alone, without the orbital moment, which opposes the spin and is usually as large or larger. The real moments on plutonium, and their order, may be quite different, or they may vanish. With five 5f electrons plutonium's real moment is about 1 μB at most, and with six it is zero, so a larger spin here doesn't mean a larger real moment.", "Plutonium has no stable isotope, so this crystal is radioactive.", "The formation energy isn't corrected for spin–orbit coupling.", "In our tests on NpO₂ and PuO₂, the gap in r²SCAN+U was 0.9 to 1.4 eV too narrow (against the measured gaps in McCleskey et al., J. Appl. Phys. 113, 013515, 2013).", "With spin–orbit coupling a gap in r²SCAN+U is usually too narrow, so it needn't be nearer the real one than the gap without.", "r²SCAN+U can choose the wrong magnetic order, or give one to a crystal that really has none."], "caution": "Some of these results are doubtful; see the notes after them.", "values": {"formation_energy_eV_per_atom": -2.305, "energy_above_hull_meV_per_atom": 26, "band_gap_eV": 2.01, "gap_is_direct": true, "least_direct_gap_eV": 2.01, "density_g_per_cm3": 3.16, "volume_Å3_per_atom": 30.37, "magnetic_order": "ferromagnetic", "kind_of_order_is_decided_in_this_method": false, "net_moment_μB_per_formula_unit": 5.0, "band_gap_with_spin_orbit_eV": 1.88, "dimensions_of_bonding": 3, "is_polar": false, "nearest_neighbours_Å": {"Mg–Cl": 2.52, "Pu–Cl": 2.74, "K–Cl": 3.15}, "neighbours": {"K": "6 Cl at 3.15 Å [KCl₆ octahedron]", "Mg": "6 Cl at 2.52 Å [MgCl₆ octahedron, angles 86 to 94°]", "Pu": "6 Cl at 2.74 Å [PuCl₆ octahedron, angles 78 to 95°]", "Cl": "1 Mg at 2.52 Å, 1 Pu at 2.74 Å and 1 K at 3.15 Å"}, "shortest_distances_of_other_pairs_Å": {"Mg–Pu": 3.97}, "lowest_mixture_of_other_formulas": [{"formula": "K2PuCl5", "space_group": "Pnma", "share_of_atoms": 0.444, "formation_energy_eV_per_atom": -2.403, "structure_is_from": "the Materials Project"}, {"formula": "MgCl2", "space_group": "R-3m", "share_of_atoms": 0.333, "formation_energy_eV_per_atom": -2.148, "structure_is_from": "the Materials Project"}, {"formula": "PuCl3", "space_group": "P6_3/m", "share_of_atoms": 0.222, "formation_energy_eV_per_atom": -2.461, "structure_is_from": "the Materials Project"}], "energy_above_that_mixture_meV_per_atom": 26}, "structure": {"cell": {"a": 6.872, "c": 13.367}, "sites": [["K", "2b", 0, 0, 0], ["Mg", "2c", "1/3", "2/3", 0.25], ["Pu", "2d", "2/3", "1/3", 0.25], ["Cl", "12i", 0.0243, 0.3787, 0.1409]], "relaxed_in": "r²SCAN+U (U = 1 eV on Pu)", "before_relaxation": {"source": "a calculated one from the Alexandria database", "space_group": "P-31c", "cell": {"a": 6.919, "c": 13.62}, "sites": [["K", "2b", 0, 0, 0], ["Mg", "2c", "1/3", "2/3", 0.25], ["Pu", "2d", "2/3", "1/3", 0.25], ["Cl", "12i", 0.0216, 0.3796, 0.143]]}}, "notes_on_the_results": {"notes": ["The lowest orders that were compared lie within 1 meV per magnetic atom of each other, so in this method the crystal would order only below about 10 K, if at all, unless other pairs of spins couple more strongly.", "Through its 6 Cl, Mg shares edges with 3 Pu. Through its 6 Cl, Pu shares edges with 3 Mg. That count leaves out K.", "The magnetic order is undecided, since the lowest states are too close to rank with confidence.", "An order of the f orbitals shifts atoms by up to 0.02 Å, which is averaged out in the structure that is given.", "Occupations of the f shells' natural orbitals, out of 1 for each spin, with U = 1 eV on Pu: Pu, majority 1.00, 0.99 × 4, 0.07, 0.06 and minority 0.05, 0.04, 0.03, 0.02, 0.01 × 2, 0.00. These 5f orbitals are found without spin–orbit coupling, which would mix them, so the real states are combinations of them.", "The electrons with a U may settle in several states, and this is the lowest that a search found in this cell. The orbitals with a U have less symmetry than the starting structure, and the atoms were free to follow.", "The band gap is direct, at M. Both edges of the gap belong to the majority spin. The valence bands are as high at L, to within 0.01 eV."]}, "run_times": {"relaxation_and_ground_state": ["The learned potential PET-OMat, first guess at the structure, which DFT may not use (18 atoms): 7 s on 4 vCPUs (AMD EPYC).", "r²SCAN+U single point, 11 runs (18 atoms, spin-polarised): from 62 s (18 k-points, light settings) to 8.2 min (32 k-points) on 4 vCPUs (Intel Xeon), summing to 32 min.", "r²SCAN+U single point, 6 runs (spin-polarised): from 29 s (36 atoms, 6 k-points, light settings) to 4.7 min (18 atoms, 32 k-points) on 16 vCPUs (Intel Xeon), summing to 11 min.", "r²SCAN+U search for the lowest filling of the orbitals, 3 runs (18 atoms, spin-polarised, light settings): from 41 s (9 k-points) to 14 min (12 k-points) on 4 vCPUs (Intel Xeon), summing to 20 min.", "r²SCAN+U relaxation, 5 runs (18 atoms, spin-polarised): from 2.1 min (75 k-points, 2 steps) to 7.1 min (16 k-points, 10 steps) on 16 vCPUs (Intel Xeon), summing to 19 min.", "r²SCAN+U single point with band energies, 3 runs (18 atoms, spin-polarised): from 39 s (12 k-points, bands at 14 k-points) to 1.9 min (75 k-points, bands at 57 k-points) on 16 vCPUs (Intel Xeon), summing to 3.9 min.", "r²SCAN+U+SOC single point with band energies, 2 runs (18 atoms, 12 k-points): 5.8 min (bands at 14 k-points) and 27 min (with a search for the band edges over many further k-points) on 16 vCPUs (Intel Xeon).", "Together these used 21 vCPU-hours."]}}